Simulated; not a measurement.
{"formula": "Ti6RhGa5", "space_group": "Immm", "property": "electric field gradients and quadrupole couplings", "method": {"name": "r²SCAN", "program": "dft", "known_error": "In our tests on 74 crystals, none a known magnet or with a U, 83 quadrupole couplings lay typically 10% from the measured ones, but small ones can be far off, and in four salts with nearly degenerate d orbitals Fe's Mössbauer splittings were mostly 1.6 to 3 times too large."}, "notes": ["The gradients are for atoms at rest. Vzz is the tensor's principal value of largest size. A coupling is the size of eQVzz/h, for the isotope's tabulated quadrupole moment Q (Stone, IAEA, INDC(NDS)-0833, 2021). A site's number counts its element's sites in the structure's order.", "The gradients are those of the magnetic state, whose order, uneven filling of the orbitals or slight distortion can give a site a gradient or an asymmetry that the structure's symmetry forbids. Where it makes a site's atoms differ, the largest is given. An NQR line leaves out the hyperfine field of that order, which would split it."], "caution": "Some of these results are doubtful; see the notes after them.", "structure": {"cell": {"a": 3.903, "b": 7.882, "c": 11.99}, "sites": [["Ti", "4g", 0, 0.2454, 0], ["Ti", "8l", 0, 0.2493, 0.3329], ["Rh", "2b", 0, 0.5, 0.5], ["Ga", "2c", 0.5, 0.5, 0], ["Ga", "4i", 0, 0, 0.1615], ["Ga", "4j", 0.5, 0, 0.3354]], "relaxed_in": "r²SCAN", "starting_structure": "a calculated one from the Alexandria database"}, "values": {"sites": {"Ti1": {"Vzz_1e21_V_per_m2": -2.36, "asymmetry": 0.48, "isotope": "49Ti", "quadrupole_coupling_size_MHz": 14.1, "highest_NQR_line_MHz": 2.94}, "Ti2": {"Vzz_1e21_V_per_m2": 2.21, "asymmetry": 0.62, "isotope": "49Ti", "quadrupole_coupling_size_MHz": 13.2, "highest_NQR_line_MHz": 2.71}, "Rh": {"Vzz_1e21_V_per_m2": -8.27, "asymmetry": 0.65}, "Ga1": {"Vzz_1e21_V_per_m2": -8.98, "asymmetry": 0.07, "Vzz_axis": "along b", "isotope": "69Ga", "quadrupole_coupling_size_MHz": 37.1, "highest_NQR_line_MHz": 18.6}, "Ga2": {"Vzz_1e21_V_per_m2": -6.21, "asymmetry": 0.18, "Vzz_axis": "along b", "isotope": "69Ga", "quadrupole_coupling_size_MHz": 25.7, "highest_NQR_line_MHz": 12.9}, "Ga3": {"Vzz_1e21_V_per_m2": -8.47, "asymmetry": 0.07, "Vzz_axis": "along b", "isotope": "69Ga", "quadrupole_coupling_size_MHz": 35.0, "highest_NQR_line_MHz": 17.5}}}, "ground_state": {"method": "r²SCAN", "program": "dft", "energy_above_hull_meV_per_atom": 25, "magnetic_order": "antiferromagnetic"}, "notes_on_the_results": {"notes": ["By Löwdin's projections, Ga1's p orbital along the axis of Vzz holds 1.05 electrons, and the two across it 0.77 each on average; Ga2's p orbital along the axis of Vzz holds 0.99 electrons, and the two across it 0.82 each on average; Ga3's p orbital along the axis of Vzz holds 1.01 electrons, and the two across it 0.76 each on average. These counts move charge from anions to cations, so they compare only between sites with like neighbours, and to about 0.03 electron. In our tests such counts followed large changes of a gradient, but not always those of about 10%.", "At Ti1, Ti2 and Rh, a coarser mesh of k-points may change the gradient by up to a quarter, or by 0.04 × 10²¹ V/m² where it is small.", "The remaining notes are on the crystal's structure and ground state.", "DFT often gives a metal weak moments that the real one lacks, so this one's may not be real.", "In its magnetic order, a distortion shifts atoms by up to 0.01 Å, which is averaged out in the structure that is given."]}, "run_times": {"this_property": ["r²SCAN single point with electric field gradients, 2 runs (24 atoms, spin-polarised): 93 s (294 k-points) and 2.6 min (576 k-points) on 16 vCPUs (AMD EPYC).", "r²SCAN single point (24 atoms, 320 k-points, spin-polarised): 2.3 min on 16 vCPUs (AMD EPYC).", "Together these used 1.7 vCPU-hours."]}}